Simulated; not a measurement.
{"formula": "SrCa2Ni2", "space_group": "C2/c", "property": "relaxed structure and formation energy", "method": {"name": "r²SCAN", "program": "dft", "known_error": "On magnetic metals in our tests, it missed measured formation enthalpies by 0.08 eV per atom and volumes by 2% on average. Its competing phases and elements may have used any of our builds. Put on one zero, their energies agreed within 0.13 meV per atom in nine of ten, but about one magnetic run in fifty ended in another state."}, "notes": ["A learned potential took the relaxation's first steps, and DFT finished it. No distortion of lower symmetry was looked for, except any that an order of spins or orbitals brings, so the crystal may be unstable against one.", "The hull is built from a list of measured and predicted phases of these elements, in the same method. Most of those were relaxed by a learned potential and then loosely by DFT, which in a few left the potential's cell as it was.", "In our tests the cohesive energies of 22 transition metals missed by 0.4 eV per atom on average, and a compound carries its elements' errors in proportion.", "The states at the Fermi level are averaged over about 0.1 eV.", "Our list of phases has no other structure of this formula, so none was compared."], "caution": "Some of these results are doubtful; see the notes after them.", "values": {"formation_energy_eV_per_atom": 0.039, "energy_above_hull_meV_per_atom": 131, "cohesive_energy_eV_per_atom": 3.01, "band_gap_eV": 0.0, "states_at_fermi_level_per_eV_per_atom": 0.7, "unenhanced_sommerfeld_coefficient_mJ_per_K2_per_mol_of_atoms": 1.66, "density_g_per_cm3": 3.39, "volume_Å3_per_atom": 27.95, "magnetic_order": "ferromagnetic", "kind_of_order_is_decided_in_this_method": false, "net_moment_μB_per_formula_unit": 0.63, "dimensions_of_bonding": 3, "is_polar": false, "nearest_neighbours_Å": {"Ni–Ni": 2.32, "Ca–Ni": 2.81, "Sr–Ni": 3.21}, "neighbours": {"Sr": "6 Ni (2 at 3.21, 2 at 3.28 and 2 at 3.32 Å), 10 Ca at 3.80 to 4.27 Å and 2 Sr at 4.08 Å", "Ca": "3 Ni (1 at 2.81 and 2 at 2.86 Å), 5 Ca (1 at 3.51, 2 at 3.58 and 2 at 3.91 Å) and 5 Sr at 3.80 to 4.27 Å [1 more Ni at 3.71 Å]", "Ni": "2 Ni at 2.32 and 2.34 Å (122° apart), 3 Ca (1 at 2.81 and 2 at 2.86 Å) and 3 Sr (1 at 3.21, 1 at 3.28 and 1 at 3.32 Å)"}, "lowest_mixture_of_other_formulas": [{"formula": "CaNi", "space_group": "R-3m", "share_of_atoms": 0.8, "formation_energy_eV_per_atom": -0.114, "structure_is_from": "Alexandria"}, {"formula": "Sr", "share_of_atoms": 0.2}], "energy_above_that_mixture_meV_per_atom": 131}, "structure": {"cell": {"a": 13.604, "b": 6.178, "c": 7.622, "beta": 119.25}, "sites": [["Sr", "4e", 0, 0.119, 0.25], ["Ca", "8f", 0.1997, 0.4281, 0.7947], ["Ni", "8f", 0.0354, 0.3839, 0.9228]], "relaxed_in": "r²SCAN", "before_relaxation": {"source": "a calculated one from the Alexandria database", "space_group": "C2/c", "cell": {"a": 13.291, "b": 6.228, "c": 7.705, "beta": 120.45}, "sites": [["Sr", "4e", 0, 0.128, 0.25], ["Ca", "8f", 0.2059, 0.4222, 0.7982], ["Ni", "8f", 0.0392, 0.3736, 0.9274]]}}, "notes_on_the_results": {"notes": ["The formation energy is relative to fcc Sr (ferromagnetic in r²SCAN, unlike the real metal; the moments lower that metal by about 8 meV per Sr atom), fcc Ca and ferromagnetic fcc Ni.", "The magnetic order is undecided, since the lowest states are too close to rank with confidence. DFT often gives a metal weak moments that the real one lacks, so this one's may not be real."]}, "run_times": {"relaxation_and_ground_state": ["The learned potential PET-OMat, first guess at the structure, which DFT may not use (10 atoms): 8 s on 4 vCPUs (Intel Xeon).", "r²SCAN single point, 2 runs (10 atoms): 24 s (120 k-points, light settings) and 38 s (36 k-points, spin-polarised) on 4 vCPUs (Intel Xeon).", "r²SCAN single point, 16 runs: from 22 s (10 atoms, 120 k-points, spin-polarised, light settings) to 3.9 min (20 atoms, 192 k-points, spin-polarised) on 16 vCPUs, summing to 13 min.", "r²SCAN relaxation, 2 runs (10 atoms, 144 k-points): 13 s (4 steps) and 2.4 min (spin-polarised, 8 steps) on 16 vCPUs.", "r²SCAN single point with band energies (10 atoms, 384 k-points, bands at 242 k-points, spin-polarised): 2.4 min on 16 vCPUs (Intel Xeon).", "Together these used 5.0 vCPU-hours."]}}